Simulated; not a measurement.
{"formula": "Ti2Ta3Mo4", "space_group": "P-3m1", "property": "relaxed structure and formation energy", "method": {"name": "r²SCAN", "program": "dft", "known_error": "On alloys and other crystals with few anions or none in our tests, it missed measured formation enthalpies by 0.05 eV per atom and volumes by 1.5% on average. Its competing phases and elements may have used any of our builds. Put on one zero, their energies agreed within 0.13 meV per atom in nine of ten, but about one magnetic run in fifty ended in another state."}, "notes": ["A learned potential took the relaxation's first steps, and DFT finished it. No distortion of lower symmetry was looked for, except any that an order of spins or orbitals brings, so the crystal may be unstable against one.", "The values with spin–orbit coupling rest on a further run, with no atom moved. All the others leave it out.", "The hull is built from a list of measured and predicted phases of these elements, in the same method. Most of those were relaxed by a learned potential and then loosely by DFT, which in a few left the potential's cell as it was.", "In our tests the cohesive energies of 22 transition metals missed by 0.4 eV per atom on average, and a compound carries its elements' errors in proportion.", "The states at the Fermi level are averaged over about 0.1 eV.", "A label such as Ta1 counts that element's sites, in the structure's order.", "The formation energy is relative to ω-Ti (lower in r²SCAN than its usual form), bcc Ta and bcc Mo.", "Our list of phases has no other structure of this formula, so none was compared."], "structure": {"cell": {"a": 4.568, "c": 8.208}, "sites": [["Ti", "2d", "1/3", "2/3", 0.2161], ["Ta", "1a", 0, 0, 0], ["Ta", "2d", "1/3", "2/3", 0.5702], ["Mo", "2c", 0, 0, 0.3392], ["Mo", "2d", "1/3", "2/3", 0.891]], "relaxed_in": "r²SCAN", "before_relaxation": {"source": "a calculated one from the Alexandria database", "space_group": "P-3m1", "cell": {"a": 4.589, "c": 8.212}, "sites": [["Ti", "2d", "1/3", "2/3", 0.2164], ["Ta", "1a", 0, 0, 0], ["Ta", "2d", "1/3", "2/3", 0.5689], ["Mo", "2c", 0, 0, 0.3378], ["Mo", "2d", "1/3", "2/3", 0.8912]]}}, "values": {"formation_energy_eV_per_atom": -0.119, "energy_above_hull_meV_per_atom": 46, "cohesive_energy_eV_per_atom": 6.31, "band_gap_eV": 0.0, "states_at_fermi_level_per_eV_per_atom": 1.04, "unenhanced_sommerfeld_coefficient_mJ_per_K2_per_mol_of_atoms": 2.45, "density_g_per_cm3": 11.45, "volume_Å3_per_atom": 16.48, "magnetic_order": "none", "formation_energy_with_spin_orbit_eV_per_atom": -0.12, "band_gap_with_spin_orbit_eV": 0.0, "states_at_fermi_level_with_spin_orbit_per_eV_per_atom": 1.05, "dimensions_of_bonding": 3, "is_polar": false, "nearest_neighbours_Å": {"Ta–Mo": 2.63, "Mo–Mo": 2.64, "Ti–Mo": 2.67}, "neighbours": {"Ti": "7 Mo (1 at 2.67, 3 at 2.78 and 3 at 2.82 Å) and 7 Ta (1 at 2.91, 3 at 3.17 and 3 at 3.18 Å)", "Ta1": "8 Mo at 2.78 Å and 6 Ti at 3.18 Å", "Ta2": "7 Mo (1 at 2.63, 3 at 2.74 and 3 at 3.25 Å), 3 Ta at 2.88 Å and 4 Ti (1 at 2.91 and 3 at 3.17 Å)", "Mo1": "4 Mo (1 at 2.64 and 3 at 3.24 Å), 7 Ta (3 at 2.74, 1 at 2.78 and 3 at 3.25 Å) and 3 Ti at 2.82 Å", "Mo2": "4 Ta (1 at 2.63 and 3 at 2.78 Å), 4 Ti (1 at 2.67 and 3 at 2.78 Å) and 6 Mo (3 at 3.19 and 3 at 3.24 Å)"}, "lowest_mixture_of_other_formulas": [{"formula": "Ti2TaMo2", "space_group": "R-3m", "share_of_atoms": 0.556, "formation_energy_eV_per_atom": -0.137, "structure_is_from": "Alexandria"}, {"formula": "TaMo", "space_group": "Pm-3m", "share_of_atoms": 0.444, "formation_energy_eV_per_atom": -0.199, "structure_is_from": "OQMD"}], "energy_above_that_mixture_meV_per_atom": 46}, "notes_on_the_results": {"notes": ["The relaxed crystal is itself among the listed phases, one from Alexandria.", "No lower state came from starting with parallel or opposed spins."]}, "run_times": {"relaxation_and_ground_state": ["The learned potential PET-MAD, first guess at the structure, which DFT may not use (9 atoms): 14 s on 4 vCPUs (Intel Xeon).", "r²SCAN single point, 21 runs: from 5 s (9 atoms, 243 k-points, light settings) to 77 s (18 atoms, 144 k-points, spin-polarised, light settings) on 4 vCPUs, summing to 8.0 min.", "r²SCAN relaxation (9 atoms, 320 k-points, 6 steps): 15 s on 4 vCPUs (AMD EPYC 9R45).", "r²SCAN single point with band energies (9 atoms, 375 k-points, bands at 208 k-points): 13 s on 4 vCPUs (AMD EPYC 9R05).", "r²SCAN single point with density of states (9 atoms, 196 k-points, 1,568-point k-mesh for the density of states): 9 s on 4 vCPUs (AMD EPYC 9R45).", "r²SCAN+SOC single point with density of states (9 atoms, 196 k-points, 1,568-point k-mesh for the density of states): 98 s on 4 vCPUs (Intel Xeon Platinum 8488C).", "Together these used 42 vCPU-minutes."]}}